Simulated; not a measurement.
{"formula": "NaTlOsCl6", "space_group": "C2", "property": "refractive index and optical absorption", "method": {"name": "r²SCAN+rVV10 by independent particles, moved to HSE06's gap, without excitons, local fields, phonons or spin–orbit coupling", "program": "dft", "known_error": "We have no test on magnets, and in our tests on 54 other crystals with direct gaps over 1.2 eV, it missed the refractive index measured below the gap by 3% on average."}, "notes": ["Spin–orbit coupling, which is left out, may change the gap and this spectrum.", "The onsets share the error of HSE06's gap. In our one test on a magnet of a 4d or 5d metal HSE06's gap was about 2 eV wider than the measured one, and in 44 magnetic insulators of 3d metals it missed by 0.7 eV on average.", "The remaining notes are on the crystal's structure and ground state.", "Without a U, the gap in r²SCAN+rVV10 of a compound with moments on an open d shell can be several times too narrow.", "The magnetic orders were compared without spin–orbit coupling, which is strong on Os, and can change which is lowest.", "r²SCAN+rVV10 can choose the wrong magnetic order, or give one to a crystal that really has none."], "caution": "Some of these results are doubtful; see the notes after them.", "structure": {"cell": {"a": 6.997, "b": 11.164, "c": 6.452, "beta": 91.85}, "sites": [["Na", "2a", 0, 0, 0], ["Tl", "2b", 0, 0.3127, 0.5], ["Os", "2a", 0, 0.6489, 0], ["Cl", "4c", 0.1437, 0.7995, 0.2018], ["Cl", "4c", 0.1597, 0.5054, 0.2039], ["Cl", "4c", 0.2453, 0.1417, 0.2292]], "relaxed_in": "r²SCAN+rVV10", "starting_structure": "a calculated one from the Alexandria database"}, "values": {"refractive_index_at_long_wavelengths": 2.02, "electronic_permittivity": 4.09, "refractive_index_at_589_nm": 2.17, "refractive_index_at_589_nm_by_polarisation": {"along b": 2.07, "at 5° from a": 2.15, "nearly perpendicular to the ab plane": 2.29}, "birefringence_at_long_wavelengths": 0.062, "birefringence_at_589_nm": 0.226, "abbe_number": null, "onset_of_direct_absorption_at_1_per_μm_eV": 1.59, "onset_above_band_gap_eV": 0.13, "onset_of_direct_absorption_at_10_per_μm_eV": 2.63, "direct_absorption_at_589_nm_per_μm": 3.7, "efficiency_of_an_ideal_solar_cell_0.5_μm_thick_by_direct_absorption_percent": 20.1}, "ground_state": {"method": "r²SCAN+rVV10", "program": "dft", "energy_above_hull_meV_per_atom": 74, "magnetic_order": "antiferromagnetic"}, "notes_on_the_results": {"notes": ["Every transition is moved up by 1.12 eV, which makes the least direct gap 1.59 eV, as in HSE06. The band gap in HSE06 is 1.47 eV, and without phonons nothing is absorbed between the two.", "The transition across r²SCAN+rVV10's least direct gap is forbidden or nearly so: its Kane energy 2|p|²/m is under 0.01 eV. No transition at that point up to 3.0 eV higher has a mean Kane energy of 1 eV.", "Up to 9 eV, the mean ε₂, smoothed by 0.1 eV, has 7 peaks, of which the lowest in energy and the most prominent are 1.3 at 1.7 eV, 1.9 at 2.7 eV, 2.9 at 4.2 eV and 5.3 at 7.8 eV.", "Light of 589 nm lies above the direct gap, so the index there is the real part of a complex one, which we haven't tested and which can change fast with the wavelength. The mean index rises by 0.4529 from 656 to 486 nm, for an Abbe number of 2.6, which doesn't count, since the crystal absorbs at or near those wavelengths.", "Sunlight (AM1.5G) offers 30.2 mA/cm² above the band gap of 1.47 eV, of which a film 500 nm thick on a mirror, with no reflection at its front, absorbs 18.9 by direct transitions. With only the radiative loss of a perfect absorber with that gap, a film's efficiency would be 20.1%. That is as uncertain as the absorption near the edge.", "The shift exceeds the gap that it corrects, so the strength of the absorption near the edge is uncertain. Where that absorption is strong, the index is uncertain too, even at long wavelengths. In a magnet one shift for all transitions is crude, and those within an ion's own shell, which colour many such crystals, are missing. With Tl, spin–orbit coupling could lower the edge by anything from almost nothing to about 1.2 eV, and no value from this spectrum is corrected for that. If p, d or f levels of Tl and Os form a band edge, spin–orbit coupling mixes them, which can brighten a weak or forbidden transition, though not one that parity forbids.", "The remaining notes are on the crystal's structure and ground state.", "The crystal's relaxation began in space group P312 with 9 atoms in the primitive cell, and didn't keep that symmetry."]}, "run_times": {"this_property": ["HSE06 single point with band energies (18 atoms, 18 k-points, bands at 4 k-points, spin-polarised): 51 s on 16 vCPUs (AMD EPYC).", "r²SCAN+rVV10 single point with independent-particle optics (18 atoms, 105 k-points, 180 bands, k·p interpolation between the k-points, spin-polarised): 3.1 min on 16 vCPUs (Intel Xeon).", "r²SCAN+rVV10 single point with independent-particle optics (18 atoms, 105 k-points, 1 k-point for the optics, 34 empty bands, spin-polarised): 2.1 min on 16 vCPUs (AMD EPYC).", "Together these used 97 vCPU-minutes."]}}